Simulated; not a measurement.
{"formula": "Eu2NiMnO6", "space_group": "P2_1/c", "property": "magnetic ground state among collinear orders", "method": {"name": "r²SCAN+U (U = 2.4 eV on Ni and 1.7 eV on Mn)", "program": "dft", "known_error": "On oxides and halides with a U in our tests, it told rightly whether a magnet has a net moment or is an antiferromagnet in 158 of 184, missed measured ordered moments by 0.3 μB on average, and gave an order to 10 of 11 that really have none. Its competing phases and elements may have used any of our builds. Put on one zero, their energies agreed within 0.13 meV per atom in nine of ten, but about one magnetic run in fifty ended in another state."}, "notes": ["The moments are spins alone, and a site's is that within a sphere whose radius is about 0.4 of its atom's shortest bond.", "A label such as O1 counts that element's sites, in the structure's order.", "r²SCAN puts Eu's filled 4f levels too high, which narrows the gap of a compound of divalent Eu or closes it, and its volume can be 5% too small. It also binds trivalent Eu too weakly, by about 0.6 eV for each Eu atom beyond its usual error, in our test against measurement.", "Beside the open 4f shell of trivalent Ce, Eu or Yb, the gap in r²SCAN+U usually opens at the 4f levels, and was 4 to 8 times too narrow in our tests on five oxides."], "caution": "Some of these results are doubtful; see the notes after them.", "structure": {"cell": {"a": 5.362, "b": 5.44, "c": 9.317, "beta": 125}, "sites": [["Eu", "4e", 0.2443, 0.0447, 0.7495], ["Ni", "2a", 0, 0, 0], ["Mn", "2d", 0.5, 0, 0.5], ["O", "4e", 0.1672, 0.1892, 0.4609], ["O", "4e", 0.273, 0.7064, 0.4606], ["O", "4e", 0.337, 0.0193, 0.2578]], "relaxed_in": "r²SCAN+U (U = 2.4 eV on Ni and 1.7 eV on Mn)", "starting_structure": "a guess, made by putting other elements into another crystal's structure, and relaxing or resizing it with learned potentials"}, "values": {"magnetic_order": "ferromagnetic", "kind_of_order_is_decided_in_this_method": true, "net_moment_μB_per_formula_unit": 17.0, "magnetisation_T": 1.78, "site_moments_μB": {"Eu": 6.0, "Ni": 1.63, "Mn": 2.73, "O1": -0.04, "O2": -0.04}, "list_of_orders": [{"order": "parallel spins", "energy_meV_per_magnetic_atom": 0}, {"order": "Eu opposed to Ni and Mn (spins opposed in none of the Mn–Ni pairs at 3.82 Å, none of the Ni–Ni pairs at 5.36 Å and all of the Eu–Ni pairs at 3.12 Å)", "energy_meV_per_magnetic_atom": 7.1}, {"order": "spins opposed in 1/3 of the Mn–Ni pairs at 3.82 Å, all of the Ni–Ni pairs at 5.36 Å and none of the Eu–Ni pairs at 3.12 Å", "energy_meV_per_magnetic_atom": 15.4}, {"order": "Eu and Mn opposed to Ni (spins opposed in all of the Mn–Ni pairs at 3.82 Å, none of the Ni–Ni pairs at 5.36 Å and all of the Eu–Ni pairs at 3.12 Å)", "energy_meV_per_magnetic_atom": 39}, {"order": "Eu and Ni opposed to Mn (spins opposed in all of the Mn–Ni pairs at 3.82 Å, none of the Ni–Ni pairs at 5.36 Å and none of the Eu–Ni pairs at 3.12 Å)", "energy_meV_per_magnetic_atom": 42}]}, "ground_state": {"method": "r²SCAN+U", "program": "dft", "energy_above_hull_meV_per_atom": 0}, "notes_on_the_results": {"notes": ["By their coarse meshes of k-points, the list's energies can be several meV off.", "Its Eu has a moment of about 6 μB, which marks it as trivalent, or nearly so. The real trivalent ion has no moment in its ground state, since its orbital moment, which is left out here, cancels its spin. r²SCAN+U also puts its one empty majority-spin 4f level at or just above the Fermi level, which closes any real gap or makes it far too narrow.", "The pairs of Ni and Mn spins that O bridges at over 140° are Mn–O–Ni at 3.82 Å (150 to 154°).", "This is the lowest state found from 12 collinear starts. The list's distances and energies, per Eu or Ni or Mn atom, are from rougher runs with fewer k-points, on the structure relaxed from parallel spins. With the two compared states relaxed and with the full k-points, the best other state lies 6.8 meV per Eu or Ni or Mn atom higher. The list leaves out further states, from +18.4 up.", "The electrons with a U may settle in several states, and this is the lowest that a search found in this cell."]}}